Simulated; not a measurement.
{"formula": "Pd14CuTe", "space_group": "Amm2", "property": "plasma frequency and Fermi velocity", "method": {"name": "r²SCAN", "program": "The DFT code and BoltzTraP2 26.3.1", "known_error": "In our tests on 28 metals, its plasma frequencies missed the measured ones by 13% in the median and were mostly too high, most of all in the magnets Fe and FeSn, at 1.7 and 2.6 times the measured."}, "notes": ["BoltzTraP2 interpolated the bands from 7443 irreducible k-points. The sums over the Fermi surface are at 300 K, without spin–orbit coupling. The plasma frequency is Drude's, unscreened. All electrons are taken to have one mean free path λ, which isn't calculated. Correlations that make electrons heavier are left out.", "These are the figures of the magnetic order that is given, and can change much with that order."], "caution": "The crystal's structure or ground state is in some doubt; see the notes after the results.", "structure": {"cell": {"a": 9.067, "b": 5.647, "c": 9.466}, "sites": [["Pd", "2a", 0, 0, 0], ["Pd", "2a", 0, 0, 0.4971], ["Pd", "4c", 0.2435, 0, 0.6733], ["Pd", "4c", 0.2497, 0, 0.1773], ["Pd", "4d", 0, 0.2493, 0.25], ["Pd", "4e", 0.5, 0.2476, 0.6128], ["Pd", "8f", 0.2565, 0.2487, 0.4248], ["Cu", "2b", 0.5, 0, 0.3564], ["Te", "2b", 0.5, 0, 0.8598]], "relaxed_in": "r²SCAN", "starting_structure": "a calculated one from the Alexandria database"}, "values": {"plasma_frequency_eV": 2.97, "rms_fermi_velocity_1e5_m_per_s": 2.1, "resistivity_times_mean_free_path_1e-16_ohm_m2": 14.0, "lowest_plasma_frequency_eV": 2.32, "highest_plasma_frequency_eV": 3.33, "resistivity_times_mean_free_path_along_best_axis_1e-16_ohm_m2": 11.2, "resistivity_times_mean_free_path_along_worst_axis_1e-16_ohm_m2": 19.0, "spin_polarisation_of_current_percent": -10}, "ground_state": {"method": "r²SCAN", "program": "dft", "energy_above_hull_meV_per_atom": 35, "magnetic_order": "ferromagnetic", "kind_of_order_is_decided_in_this_method": false}, "notes_on_the_results": {"notes": ["The plasma frequency is 3.33 eV along b, 3.16 along c and 2.32 along a, with a root mean square of 2.97.", "The resistivity times λ is 11.2 × 10⁻¹⁶ Ω m² along b, 13.8 along c and 19.0 along a, with a harmonic mean of 14.0.", "The mean plasma frequency is 1.99 eV for the majority spin and 2.20 eV for the minority spin, which add in squares. In these sums the two spins have 0.34 and 0.82 states per eV and atom, with root-mean-square velocities of 2.60 and 1.85 × 10⁵ m/s. With one relaxation time, the current's spin polarisation is 10%, in favour of the minority spin.", "The remaining notes are on the crystal's structure and ground state.", "The magnetic order is undecided, since the lowest states are too close to rank with confidence. DFT often gives a metal weak moments that the real one lacks, so this one's may not be real."]}, "run_times": {"this_property": ["r²SCAN single point with band energies, 56 runs (16 atoms, 960 k-points, spin-polarised): from 2.4 min (bands at 160 k-points) to 7.8 min (bands at 265 k-points) on 16 vCPUs (Intel Xeon), summing to 4.0 h.", "BoltzTraP2, band interpolation and Boltzmann transport, 5 runs (16 atoms): from 10 s (38 bands, 64 irreducible k-points) to 50 s (40 bands, 2,685 irreducible k-points) on 4 vCPUs (Intel Xeon), summing to 1.8 min.", "BoltzTraP2, band interpolation and Boltzmann transport (16 atoms, 40 bands, 7,443 irreducible k-points): 4.2 min on 32 vCPUs (AMD EPYC).", "Together these used 66 vCPU-hours."]}}